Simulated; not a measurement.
{"formula": "Hg2ZnTe3", "space_group": "Cc", "property": "point defect", "of": {"defect": "Hg vacancy", "site": ["Hg", "4a", 0, 0.0847, 0]}, "method": {"name": "r²SCAN+rVV10 supercell at one k-point, searched from several starting structures in PBEsol, corrected for its size, and set against HSE06's band edges", "program": "VASP 6.6.1, with our DFT code for the band edges and the permittivity, and pydefect 0.10.1 for the correction", "known_error": "This sort of defect wasn't checked systematically, but donors' levels deeper than 0.1 eV were 0.4 eV from measured ones on average, and anion vacancies' 0.6 eV; formation energies were 0.5 eV off for Schottky and Frenkel pairs, nearly all in halides, and a like calculation of neutral oxygen vacancies was 0.8 eV off."}, "notes": ["Charges from +2 to −2 were calculated, in a supercell of 48 atoms whose images lie 11.9 Å apart. There, at one mean-value k-point, away from Γ, VASP relaxed 31 defect structures with PBEsol, and then, with r²SCAN+rVV10, the best at each charge that the defect held. A relaxation stops, often at its first step in the second functional, once it is predicted to gain under 4 meV more in the first or 8 meV in the second, and that gain is counted. One that runs out of steps may have up to 50 meV left. The size correction (after Kumagai and Oba) uses a static permittivity of 16.3 to 16.6 by axis, from our DFT code's perturbation theory with r²SCAN. That functional gives this crystal a direct gap of only 0.23 eV, so the permittivity is a rough one, from a coarse k-mesh that avoids the points of high symmetry. Of two sites it is on the one that is lowest at a charge of −2, by 0.00 eV in PBEsol. Its other charges were started only there, and on another site its levels may differ.", "At a charge of 0 or above, the vacancy's holes can bond the anions around it in many ways. So further starting structures brought those anions together, or moved one towards the empty site. The most promising new structures, if any, were also relaxed in r²SCAN+rVV10, and count where it finds them clearly lower. A still lower one isn't ruled out.", "Only the nearest neighbours are listed, so longer bonds may be left out.", "The remaining notes are on the crystal's structure and ground state.", "With spin–orbit coupling a gap in r²SCAN+rVV10 is usually too narrow, so it needn't be nearer the real one than the gap without."], "caution": "The crystal's structure or ground state is in some doubt; see the notes after the results.", "structure": {"cell": {"a": 7.79, "b": 13.539, "c": 7.785, "beta": 109.25}, "sites": [["Hg", "4a", 0, 0.0847, 0], ["Hg", "4a", 0.0037, 0.2551, 0.4996], ["Zn", "4a", 0.0009, 0.42, 0.9984], ["Te", "4a", 0.1163, 0.4261, 0.3588], ["Te", "4a", 0.1212, 0.2603, 0.8824], ["Te", "4a", 0.1428, 0.0846, 0.3833]], "relaxed_in": "r²SCAN+rVV10", "starting_structure": "a calculated one from the Alexandria database"}, "values": {"host_band_gap_eV": 0.66, "stable_charges": [0, -2], "further_charges_may_be_stable": true, "transition_levels": [{"charges": "0/-2", "above_valence_band_eV": 0.1, "below_conduction_band_eV": 0.56}], "formation_energy_with_fermi_level_at_valence_band_top_eV": {"+2": 1.92, "0": 1.38, "-2": 1.58}, "formation_energy_with_fermi_level_in_mid_gap_eV": 0.93, "growth_for_these_energies": {"favours_the_defect": "most", "chemical_potentials_from_elements_at_0_K_eV": {"Hg": -0.32}, "in_equilibrium_with": ["elemental Te", "solid HgTe from the Materials Project"]}, "opposite_growth": {"chemical_potentials_from_elements_at_0_K_eV": {"Hg": 0.0}, "in_equilibrium_with": ["elemental Hg"], "adds_to_formation_energy_eV": 0.32}}, "ground_state": {"method": "r²SCAN+rVV10", "program": "our DFT code", "energy_above_hull_meV_per_atom": 5, "magnetic_order": "none"}, "notes_on_the_results": {"notes": ["Aligned by the mean electrostatic potential, HSE06's valence-band top lies 0.21 eV below r²SCAN+rVV10's, and its conduction-band bottom 0.24 eV above r²SCAN+rVV10's, whose gap is 0.20 eV with the supercell's settings. Spin–orbit coupling is left out, and may narrow that gap by up to a few tenths of an eV. Unless it is said below, a deep level stays put while those edges move, so its depth changes by that edge's shift.", "The level (0/−2) takes more than one electron at once, but there the charge −1 lies 0.05 eV higher by a hydrogen-like estimate, so near that a negative U isn't shown. No positive state was found to be stable in the gap (though the crossing (+2/0) lies only 0.27 eV inside the valence band).", "At a charge of −2, its 4 nearest Te (at first 2.82 Å away) move by 0.2 to 0.4 Å inwards. At a charge of 0, its 4 nearest Te (at first 2.82 Å away) move by 0.2 to 0.8 Å inwards, and two Te have formed a bond of 2.86 Å.", "At a charge of +2 it or the atoms near it can rearrange, but the best such structure that was found misses being stable by 0.55 eV where it comes nearest: one Te atom nearby moves 3.3 Å, into the empty site, and then has 3 Te at 2.86 to 3.03 Å.", "These energies put the crystal 5 meV per atom above its competing phases of other formulas, which is within the functional's error, so it is taken as level with them, which narrows the chemical potentials' range or fixes them.", "The remaining notes are on the crystal's structure and ground state.", "In r²SCAN+rVV10, a gap as narrow as this crystal's is often half the real one, or less."]}, "run_times": {"this_property": ["Our DFT code, r²SCAN single point, 2 runs (12 atoms): 32 s (3×3×3 k-mesh) and 72 s (108 k-points) on 4 vCPUs (Intel Xeon).", "Our DFT code, r²SCAN single point with band energies, 4 runs (12 atoms): from 21 s (60 k-points, bands at 4 k-points) to 75 s (4×4×4 k-mesh, bands at 94 k-points) on 4 vCPUs, summing to 2.6 min.", "Our DFT code, HSE06 single point (12 atoms, 36 k-points): 1.7 min on 16 vCPUs (AMD EPYC).", "Our DFT code, HSE06 single point with band energies (12 atoms, 36 k-points, bands at 5 k-points): 4.6 min on 16 vCPUs (Intel Xeon).", "Our DFT code, r²SCAN DFPT permittivity and Born charges with their ground state (12 atoms, 3×3×3 k-mesh): 14 min on 4 vCPUs (AMD EPYC 9R45).", "Our DFT code, r²SCAN DFPT Γ-point phonons with their ground state (12 atoms, 3×3×3 k-mesh): 3.7 min on one H100 GPU.", "pydefect, finite-size charge corrections, 20 runs: 1 to 3 s each on 4 vCPUs (AMD EPYC), summing to 43 s.", "Its runs, timed or not, include those on the perfect crystal, and any on an element, but not those behind its hull of competing phases."]}}